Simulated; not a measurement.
{"formula": "C3S2Cl4", "space_group": "P2_1/c", "property": "spin–orbit splittings at the band edges", "method": {"name": "r²SCAN with spin–orbit coupling", "program": "dft", "known_error": "In our tests on 11 semiconductors with no atom heavier than tellurium, r²SCAN's split-off energies were typically 5% under the measured ones (in Carrier and Wei, arXiv:cond-mat/0403409), while its gaps are usually too narrow, and its spin splittings have had only one test against measurement (Sakano et al., arXiv:1205.3005)."}, "notes": ["The bands, and so the gap, were made self-consistent with spin–orbit coupling, with no atom moved.", "The crystal has an inversion, which with time reversal keeps every level twofold, so no band's spins are split.", "Coordinates of k are in the reciprocal axes of the conventional cell."], "caution": "The crystal's structure or ground state is in some doubt; see the notes after the results.", "values": {"r²SCAN_gap_without_the_coupling_eV": 1.92, "r²SCAN_gap_with_the_coupling_eV": 1.91, "valence_top_at": "zone-boundary point k = (0, 0.5, 0.5)", "conduction_bottom_at": "near k = (0.06, 0.04, 0.4)", "valence_spin_splitting_meV": 0, "valence_spin_splitting_coefficient_α_eV_Å": 0, "conduction_spin_splitting_meV": 0, "conduction_spin_splitting_coefficient_α_eV_Å": 0}, "structure": {"cell": {"a": 6.805, "b": 14.69, "c": 9.426, "beta": 123.91}, "sites": [["C", "4e", 0.0088, 0.1761, 0.2729], ["C", "4e", 0.051, 0.084, 0.3125], ["C", "4e", 0.1647, 0.693, 0.3979], ["S", "4e", 0.1073, 0.5073, 0.3478], ["S", "4e", 0.2921, 0.6021, 0.532], ["Cl", "4e", 0.1596, 0.2395, 0.9191], ["Cl", "4e", 0.2527, 0.0412, 0.5078], ["Cl", "4e", 0.2596, 0.7031, 0.9861], ["Cl", "4e", 0.4117, 0.0795, 0.1783]], "relaxed_in": "r²SCAN+rVV10", "starting_structure": "a calculated one from the Materials Cloud three-dimensional crystals database, as copied in the data set Massive Atomic Diversity"}, "ground_state": {"method": "r²SCAN+rVV10", "program": "dft", "energy_above_hull_meV_per_atom": 134, "magnetic_order": "none"}, "notes_on_the_results": {"notes": ["Without the coupling, neither edge is a threefold level that lies clear of the other bands, so no split-off energy is given.", "The remaining notes are on the crystal's structure and ground state.", "In our tests on crystals of molecules, so narrow a gap in r²SCAN+rVV10 was typically 25 to 40% narrower than HSE06's, which may itself be too narrow."]}, "run_times": {"this_property": ["r²SCAN single point (36 atoms, 12 k-points): 32 s on 4 vCPUs (Intel Xeon).", "r²SCAN single point (36 atoms, 60 k-points): 23 s on 16 vCPUs (Intel Xeon).", "r²SCAN single point with band energies, 4 runs (36 atoms, 12 k-points): from 18 s (bands at 15 k-points) to 35 s (bands at 47 k-points) on 16 vCPUs (Intel Xeon), summing to 1.8 min.", "r²SCAN+SOC single point with band energies (36 atoms, 12 k-points, with a search for the band edges over many further k-points): 30 s on 16 vCPUs (Intel Xeon).", "Together these used 45 vCPU-minutes."]}}